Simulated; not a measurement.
{"formula": "FeZnGe", "space_group": "Pmmm", "property": "electric field gradients and quadrupole couplings", "method": {"name": "r²SCAN", "program": "dft", "known_error": "In our tests on 74 crystals, none a known magnet or with a U, 83 quadrupole couplings lay typically 10% from the measured ones, but small ones can be far off, and in four salts with nearly degenerate d orbitals Fe's Mössbauer splittings were mostly 1.6 to 3 times too large."}, "notes": ["The gradients are for atoms at rest. Vzz is the tensor's principal value of largest size. A coupling is the size of eQVzz/h, for the isotope's tabulated quadrupole moment Q (Stone, IAEA, INDC(NDS)-0833, 2021).", "The gradients are those of the magnetic state, whose order, uneven filling of the orbitals or slight distortion can give a site a gradient or an asymmetry that the structure's symmetry forbids. Where it makes a site's atoms differ, the largest is given. An NQR line leaves out the hyperfine field of that order, which would split it.", "The remaining notes are on the crystal's structure and ground state.", "r²SCAN puts the magnetic metals Cr, Fe and Co too low in energy beside many of their compounds, so one that has been made can seem unstable, most of all where that element is among its competing phases.", "r²SCAN can give a metal moments that are too large, or that the real one lacks, and can choose the wrong order."], "caution": "Some of these results are doubtful; see the notes after them.", "structure": {"cell": {"a": 2.701, "b": 3.964, "c": 4.342}, "sites": [["Fe", "1a", 0, 0, 0], ["Zn", "1d", 0.5, 0, 0.5], ["Ge", "1f", 0.5, 0.5, 0]], "relaxed_in": "r²SCAN", "starting_structure": "a calculated one from the Alexandria database"}, "values": {"sites": {"Fe": {"Vzz_1e21_V_per_m2": 2.6, "asymmetry": 0.83}, "Zn": {"Vzz_1e21_V_per_m2": 9.08, "asymmetry": 0.44, "Vzz_axis": "along b", "isotope": "67Zn", "quadrupole_coupling_size_MHz": 26.8, "highest_NQR_line_MHz": 7.75}, "Ge": {"Vzz_1e21_V_per_m2": -17.3, "asymmetry": 0.67, "isotope": "73Ge", "quadrupole_coupling_size_MHz": 82.0, "highest_NQR_line_MHz": 13.2}}}, "ground_state": {"method": "r²SCAN", "program": "dft", "energy_above_hull_meV_per_atom": 102, "magnetic_order": "antiferromagnetic"}, "notes_on_the_results": {"notes": ["At Fe and Ge, a coarser mesh of k-points may change the gradient by up to a quarter, or by 0.04 × 10²¹ V/m² where it is small.", "Where the asymmetry is near 1, Vzz's sign and axis say little."]}, "run_times": {"this_property": ["r²SCAN single point with electric field gradients, 2 runs (6 atoms, spin-polarised): 23 s (13×13×13 k-mesh) and 55 s (17×17×17 k-mesh) on 16 vCPUs (AMD EPYC)."]}}